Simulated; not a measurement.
{"formula": "ZnInF5·7H2O", "space_group": "P-1", "property": "electric field gradients and quadrupole couplings", "method": {"name": "r²SCAN+rVV10", "program": "dft", "known_error": "In our tests on 74 crystals, 83 quadrupole couplings of various elements lay typically 10% from the measured ones, and within 25% four times in five, though small ones can be far off."}, "notes": ["The gradients are for atoms at rest. Vzz is the tensor's principal value of largest size. A coupling is the size of eQVzz/h, for the isotope's tabulated quadrupole moment Q (Stone, IAEA, INDC(NDS)-0833, 2021). A site's number counts its element's sites in the structure's order.", "Spin–orbit coupling is left out, which can move the gradients at and beside In. In our tests it moved some heavy elements' by next to nothing, and Bi's in Bi₂Se₃ by over half.", "Our tests had no ²H. Where water or a CH₃, NH₃ or NH₄ group turns, a measured coupling is an average, and can be far smaller.", "The remaining notes are on the crystal's structure and ground state.", "In a crystal of molecules, the gap in r²SCAN+rVV10 was typically 35 to 45% narrower than by G₀W₀ in our tests."], "caution": "Some of these results are doubtful; see the notes after them.", "values": {"sites": {"Zn1": {"Vzz_1e21_V_per_m2": -3.37, "asymmetry": 0.88, "isotope": "67Zn", "quadrupole_coupling_size_MHz": 9.94, "highest_NQR_line_MHz": 2.68}, "Zn2": {"Vzz_1e21_V_per_m2": 1.61, "asymmetry": 0.66, "isotope": "67Zn", "quadrupole_coupling_size_MHz": 4.76, "highest_NQR_line_MHz": 1.33}, "In1": {"Vzz_1e21_V_per_m2": -2.78, "asymmetry": 0.51, "Vzz_axis": "at 22° to its shortest bond (to F)", "isotope": "115In", "quadrupole_coupling_size_MHz": 52.0, "highest_NQR_line_MHz": 8.48}, "In2": {"Vzz_1e21_V_per_m2": 4.88, "asymmetry": 0.51, "Vzz_axis": "at 87° to its shortest bond (to F)", "isotope": "115In", "quadrupole_coupling_size_MHz": 91.0, "highest_NQR_line_MHz": 14.8}, "O1": {"Vzz_1e21_V_per_m2": -13.8, "asymmetry": 0.68, "isotope": "17O", "quadrupole_coupling_size_MHz": 8.53, "highest_NQR_line_MHz": 2.38}, "O2": {"Vzz_1e21_V_per_m2": -10.9, "asymmetry": 0.84, "isotope": "17O", "quadrupole_coupling_size_MHz": 6.73, "highest_NQR_line_MHz": 1.83}, "O3": {"Vzz_1e21_V_per_m2": -11.6, "asymmetry": 0.81, "isotope": "17O", "quadrupole_coupling_size_MHz": 7.21, "highest_NQR_line_MHz": 1.97}, "O4": {"Vzz_1e21_V_per_m2": -13.4, "asymmetry": 0.67, "isotope": "17O", "quadrupole_coupling_size_MHz": 8.32, "highest_NQR_line_MHz": 2.33}, "O5": {"Vzz_1e21_V_per_m2": -14.0, "asymmetry": 0.66, "isotope": "17O", "quadrupole_coupling_size_MHz": 8.7, "highest_NQR_line_MHz": 2.43}, "O6": {"Vzz_1e21_V_per_m2": -14.9, "asymmetry": 0.57, "isotope": "17O", "quadrupole_coupling_size_MHz": 9.22, "highest_NQR_line_MHz": 2.62}, "O7": {"Vzz_1e21_V_per_m2": -12.9, "asymmetry": 0.58, "isotope": "17O", "quadrupole_coupling_size_MHz": 7.99, "highest_NQR_line_MHz": 2.27}, "H1": {"Vzz_1e21_V_per_m2": 3.25, "asymmetry": 0.11, "isotope": "2H", "quadrupole_coupling_size_MHz": 0.225, "highest_NQR_line_MHz": 0.175}, "H2": {"Vzz_1e21_V_per_m2": 3.42, "asymmetry": 0.14, "isotope": "2H", "quadrupole_coupling_size_MHz": 0.237, "highest_NQR_line_MHz": 0.186}, "H3": {"Vzz_1e21_V_per_m2": 3.05, "asymmetry": 0.16, "isotope": "2H", "quadrupole_coupling_size_MHz": 0.211, "highest_NQR_line_MHz": 0.167}, "H4": {"Vzz_1e21_V_per_m2": 2.99, "asymmetry": 0.1, "isotope": "2H", "quadrupole_coupling_size_MHz": 0.207, "highest_NQR_line_MHz": 0.16}, "H5": {"Vzz_1e21_V_per_m2": 3.06, "asymmetry": 0.12, "isotope": "2H", "quadrupole_coupling_size_MHz": 0.212, "highest_NQR_line_MHz": 0.165}, "H6": {"Vzz_1e21_V_per_m2": 3.54, "asymmetry": 0.13, "isotope": "2H", "quadrupole_coupling_size_MHz": 0.245, "highest_NQR_line_MHz": 0.192}, "H7": {"Vzz_1e21_V_per_m2": 3.14, "asymmetry": 0.12, "isotope": "2H", "quadrupole_coupling_size_MHz": 0.217, "highest_NQR_line_MHz": 0.169}, "H8": {"Vzz_1e21_V_per_m2": 2.79, "asymmetry": 0.15, "isotope": "2H", "quadrupole_coupling_size_MHz": 0.193, "highest_NQR_line_MHz": 0.152}, "H9": {"Vzz_1e21_V_per_m2": 3.68, "asymmetry": 0.11, "isotope": "2H", "quadrupole_coupling_size_MHz": 0.254, "highest_NQR_line_MHz": 0.198}, "H10": {"Vzz_1e21_V_per_m2": 3.45, "asymmetry": 0.13, "isotope": "2H", "quadrupole_coupling_size_MHz": 0.239, "highest_NQR_line_MHz": 0.187}, "H11": {"Vzz_1e21_V_per_m2": 3.51, "asymmetry": 0.13, "isotope": "2H", "quadrupole_coupling_size_MHz": 0.242, "highest_NQR_line_MHz": 0.19}, "H12": {"Vzz_1e21_V_per_m2": 3.69, "asymmetry": 0.14, "isotope": "2H", "quadrupole_coupling_size_MHz": 0.255, "highest_NQR_line_MHz": 0.2}, "H13": {"Vzz_1e21_V_per_m2": 3.23, "asymmetry": 0.13, "isotope": "2H", "quadrupole_coupling_size_MHz": 0.223, "highest_NQR_line_MHz": 0.175}, "H14": {"Vzz_1e21_V_per_m2": 3.27, "asymmetry": 0.15, "isotope": "2H", "quadrupole_coupling_size_MHz": 0.226, "highest_NQR_line_MHz": 0.178}, "F1": {"Vzz_1e21_V_per_m2": 7.46, "asymmetry": 0.56}, "F2": {"Vzz_1e21_V_per_m2": 8.31, "asymmetry": 0.56}, "F3": {"Vzz_1e21_V_per_m2": 5.62, "asymmetry": 0.04}, "F4": {"Vzz_1e21_V_per_m2": 7.1, "asymmetry": 0.69}, "F5": {"Vzz_1e21_V_per_m2": 5.38, "asymmetry": 0.52}}}, "structure": {"cell": {"a": 6.581, "b": 8.89, "c": 8.896, "alpha": 102.99, "beta": 97.83, "gamma": 96.51}, "sites": [["Zn", "1a", 0, 0, 0], ["Zn", "1g", 0, 0.5, 0.5], ["In", "1e", 0.5, 0.5, 0], ["In", "1f", 0.5, 0, 0.5], ["O", "2i", 0.0498, 0.5098, 0.2762], ["O", "2i", 0.0445, 0.819, 0.1205], ["O", "2i", 0.0558, 0.2643, 0.464], ["O", "2i", 0.1305, 0.879, 0.8251], ["O", "2i", 0.2992, 0.1114, 0.0967], ["O", "2i", 0.3109, 0.569, 0.5688], ["O", "2i", 0.3217, 0.2997, 0.8318], ["H", "2i", 0.024, 0.8004, 0.4813], ["H", "2i", 0.0589, 0.5369, 0.8146], ["H", "2i", 0.0475, 0.8244, 0.7221], ["H", "2i", 0.1105, 0.8567, 0.2318], ["H", "2i", 0.1256, 0.7407, 0.07], ["H", "2i", 0.1796, 0.4799, 0.2459], ["H", "2i", 0.2031, 0.2522, 0.4885], ["H", "2i", 0.1838, 0.2625, 0.8556], ["H", "2i", 0.2537, 0.9356, 0.8025], ["H", "2i", 0.3378, 0.2242, 0.1392], ["H", "2i", 0.387, 0.0591, 0.1598], ["H", "2i", 0.3994, 0.5545, 0.6599], ["H", "2i", 0.3876, 0.206, 0.8001], ["H", "2i", 0.3954, 0.6455, 0.5296], ["F", "2i", 0.1876, 0.9175, 0.4171], ["F", "2i", 0.2373, 0.6041, 0.9792], ["F", "2i", 0.3989, 0.4194, 0.1849], ["F", "2i", 0.4429, 0.2242, 0.5089], ["F", "2i", 0.4569, 0.033, 0.7354]], "relaxed_in": "r²SCAN+rVV10", "starting_structure": "a measured one from the Crystallography Open Database"}, "ground_state": {"method": "r²SCAN+rVV10", "program": "dft", "energy_above_hull_meV_per_atom": 0, "magnetic_order": "none"}, "notes_on_the_results": {"notes": ["By Löwdin's projections, In1's p orbital along the axis of Vzz holds 0.32 electrons, and the two across it 0.33 each on average; In2's p orbital along the axis of Vzz holds 0.32 electrons, and the two across it 0.32 each on average. These counts move charge from anions to cations, so they compare only between sites with like neighbours, and to about 0.03 electron. In our tests an imbalance of under 0.2 electron followed the gradient poorly.", "Where the asymmetry is near 1, Vzz's sign and axis say little."]}, "run_times": {"this_property": ["r²SCAN+rVV10 single point with electric field gradients (56 atoms, 96 k-points): 39 s on 16 vCPUs (Intel Xeon).", "r²SCAN+rVV10 single point (56 atoms, 96 k-points): 34 s on 16 vCPUs (AMD EPYC).", "Together these used 19 vCPU-minutes."]}}